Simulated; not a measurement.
{"material": "amorphous Ge₂₄As₇Se₄₀Te₂₉", "family": "infrared chalcogenide glasses", "design": {"base": "Se", "second": "Ge", "second_percent": 24, "third": "As", "third_percent": 7, "fourth": "Te", "fourth_percent": 29}, "nominal_atomic_percent": {"As": 7.0, "Ge": 24.0, "Se": 40.0, "Te": 29.0}, "method": "One cell of this glass, which learned potentials quenched from the melt and DFT then relaxed. One cell's values scatter about the glass's. The melts were cooled under a load, which was chosen to bring six trial glasses near their measured densities. So fast a quench leaves more disorder than a real glass has, and the composition may really crystallise or unmix. VASP then calculated the cells in r²SCAN+rVV10 at one k-point, without spin. A cell counts as relaxed if no force is over 0.15 eV/Å. A learned potential proposes how the ions follow a strain or a field, and directions in which it slides are pinned. That can leave one cell's modulus a fifth too high. The moduli are Voigt's averages, an upper bound. Neighbours are counted within 0.4 Å of the sum of their covalent radii but not across four-membered rings, and their means are over the atoms. The mean bond length averages each kind of bond's median. The formation energy is from the elements' crystals and molecules, whose runs had their own cutoff and k-meshes, with no correction. The electrons' responses are plain r²SCAN's. The spectrum is of independent electrons on a finer mesh, with the empty bands raised by HSE06's shift. Tauc's line is fitted where α is 100,000 to 400,000 per cm. The index is at 1550 nm, from that spectrum alone. The index leaves out the defects' absorption, below the Tauc gap or under 0.25 eV in r²SCAN. A nearly gapless cell's index can be a fifth from the others'.", "check_against_measurements": {"summary": "Against measurements on chalcogenide films and glasses, this method's mean error, and its root-mean-square error in a change, were: density 3% low and 4% (32 cases, and 1 with no value); Young's modulus 14% low and 20% (32 cases); index 7% high and 11% (18 cases); dielectric constant κ 4% high and 24% (8 cases, and 2 with no value); Tauc gap 22% low and 29% (27 cases). Over amorphous materials of all sorts, they were 1% high and 2% for 50 bond lengths, and 1% high and 13% for 53 coordination numbers. Between like materials the Tauc gap did no better than predicting no change. There were too few cases to judge dielectric constant κ. No formation energy or thermal conductivity was compared.", "properties": {"density": {"bar": "met", "least_change_taken_as_resolved": "10%"}, "Young's modulus": {"bar": "missed, with an error in a change of 20%, against a bar of 13% and 44% for predicting no change", "least_change_taken_as_resolved": "22%"}, "refractive index": {"bar": "missed, with an error in a change of 11%, against a bar of 3.5% and 22% for predicting no change", "least_change_taken_as_resolved": "13%"}, "mean bond length": {"bar": "missed, with an error in a change of 2.7% among films, against a bar of 2% and 22% for predicting no change", "least_change_taken_as_resolved": "4%"}, "mean coordination number": {"bar": "missed, with an error in a change of 13% (15% among films), against a bar of 10% and 69% for predicting no change", "least_change_taken_as_resolved": "17%"}}, "failed": {"Tauc gap, between like materials": "an error in a change of 29%, against a bar of 9% and 24% for predicting no change"}}, "atoms_in_the_cell": {"As": 6, "Ge": 24, "Se": 40, "Te": 29}, "density_g_per_cm3": 4.769, "youngs_modulus_gpa": 19.363, "mean_coordination": 2.525, "mean_bond_length_angstrom": 2.495, "formation_energy_ev_per_atom": -0.077, "static_dielectric_constant": 13.017, "refractive_index": 3.092, "tauc_gap_ev": 1.011, "bulk_modulus_gpa": 15.893, "shear_modulus_gpa": 7.465, "electronic_dielectric_constant": 8.859, "hse06_gap_between_levels_at_gamma_ev": 1.166, "failures": [], "structure_from_the_learned_potential": {"cubic_cell_side_angstrom": 14.612, "positions_angstrom": {"As": [[13.183, 2.108, 12.215], [13.207, 1.601, 3.378], [9.956, 10.394, 9.743], [8.146, 6.791, 1.325], [10.512, 5.437, 3.831], [8.524, 3.75, 6.029]], "Ge": [[10.849, 7.843, 4.34], [1.325, 10.571, 0.772], [2.581, 6.041, 1.437], [5.864, 13.901, 11.842], [3.398, 12.112, 3.314], [14.476, 13.661, 13.859], [11.101, 4.829, 12.125], [14.057, 8.077, 2.677], [0.906, 7.724, 9.529], [11.443, 13.766, 5.577], [13.847, 4.629, 1.792], [8.452, 7.155, 11.387], [14.43, 12.379, 5.346], [5.948, 10.241, 11.642], [2.929, 9.21, 9.292], [11.782, 12.45, 11.839], [2.467, 7.989, 12.792], [4.654, 1.97, 12.84], [6.414, 12.937, 3.782], [5.522, 3.754, 1.529], [8.074, 9.802, 3.019], [8.648, 4.544, 9.022], [11.873, 2.139, 8.786], [9.354, 3.679, 0.64]], "Se": [[6.925, 4.988, 0.015], [12.321, 11.932, 4.31], [3.251, 10.097, 2.053], [11.299, 13.264, 9.649], [3.904, 3.901, 11.782], [3.959, 7.113, 14.393], [12.768, 6.696, 1.256], [1.797, 6.337, 11.259], [5.019, 11.381, 4.956], [7.359, 5.077, 10.925], [6.54, 8.604, 1.63], [10.255, 6.903, 12.953], [13.159, 8.115, 4.872], [13.904, 10.372, 1.993], [4.871, 7.891, 8.814], [14.008, 2.042, 9.992], [0.588, 1.276, 13.322], [4.274, 5.235, 2.899], [8.539, 2.381, 8.05], [7.709, 5.731, 7.198], [9.761, 3.066, 12.898], [10.865, 4.504, 6.001], [1.464, 13.411, 3.895], [9.967, 9.029, 6.2], [10.262, 9.09, 2.373], [6.741, 8.242, 12.641], [10.624, 10.357, 12.05], [9.156, 8.083, 9.364], [8.206, 12.099, 2.45], [3.403, 9.975, 11.617], [4.026, 2.21, 0.497], [0.586, 8.866, 13.874], [13.365, 4.575, 12.719], [4.754, 13.812, 2.316], [3.582, 14.592, 12.043], [1.211, 4.408, 0.464], [14.114, 12.152, 12.057], [1.552, 7.18, 3.259], [1.932, 12.719, 14.607], [6.894, 1.36, 12.335]], "Te": [[11.241, 4.862, 9.47], [6.408, 11.968, 13.488], [1.643, 2.178, 6.706], [0.17, 6.271, 7.566], [10.172, 0.792, 10.542], [12.578, 13.401, 1.002], [10.733, 1.142, 4.086], [4.74, 3.23, 9.397], [7.523, 9.422, 5.548], [3.004, 1.203, 8.927], [5.277, 3.546, 5.996], [6.971, 2.342, 3.177], [2.711, 5.277, 6.66], [6.212, 10.927, 9.122], [7.428, 14.608, 5.551], [3.622, 1.668, 4.869], [13.605, 14.314, 6.909], [9.25, 12.965, 6.796], [10.953, 14.281, 13.472], [0.802, 10.174, 6.321], [8.272, 1.241, 1.015], [7.027, 13.525, 9.577], [4.07, 7.679, 6.383], [2.753, 11.399, 7.92], [12.363, 2.644, 1.078], [7.913, 5.996, 3.799], [12.333, 10.124, 8.499], [13.467, 8.838, 10.656], [14.107, 3.988, 4.29]]}}, "structure_relaxed_by_dft": {"cubic_cell_side_angstrom": 14.662, "positions_angstrom": {"As": [[13.293, 2.143, 12.17], [13.143, 1.548, 3.29], [10.069, 10.394, 9.628], [8.101, 6.837, 1.332], [10.504, 5.557, 3.824], [8.402, 3.807, 6.008]], "Ge": [[10.858, 7.937, 4.401], [1.249, 10.57, 0.74], [2.56, 6.083, 1.526], [5.947, 13.874, 12.007], [3.316, 12.127, 3.22], [14.512, 13.714, 13.876], [11.154, 4.862, 12.125], [14.066, 8.121, 2.744], [0.908, 7.77, 9.65], [11.426, 13.9, 5.622], [13.882, 4.647, 1.812], [8.487, 7.146, 11.45], [14.545, 12.626, 5.389], [6.058, 10.168, 11.774], [2.943, 9.21, 9.379], [11.83, 12.56, 11.781], [2.497, 8.003, 12.899], [4.746, 1.974, 12.872], [6.314, 13.007, 3.831], [5.531, 3.814, 1.543], [8.039, 9.876, 3.096], [8.706, 4.538, 9.049], [12.086, 2.25, 8.812], [9.404, 3.742, 0.56]], "Se": [[6.867, 5.087, 14.659], [12.384, 11.945, 4.606], [3.205, 10.094, 1.981], [11.397, 13.358, 9.581], [3.871, 3.827, 11.787], [3.949, 7.152, 14.544], [12.778, 6.736, 1.313], [1.829, 6.362, 11.354], [4.902, 11.38, 4.882], [7.371, 5.09, 10.922], [6.519, 8.682, 1.664], [10.304, 6.912, 12.999], [13.163, 8.241, 4.938], [13.97, 10.419, 2.104], [4.838, 7.846, 8.836], [14.226, 2.231, 9.994], [0.616, 1.273, 13.333], [4.253, 5.246, 2.974], [8.591, 2.405, 8.022], [7.736, 5.783, 7.291], [9.778, 3.098, 12.853], [10.815, 4.475, 5.915], [1.414, 13.515, 3.735], [9.918, 9.089, 6.276], [10.227, 9.189, 2.451], [6.77, 8.132, 12.779], [10.637, 10.464, 11.954], [9.106, 8.11, 9.412], [8.194, 12.193, 2.612], [3.476, 9.962, 11.726], [4.102, 2.236, 0.475], [0.547, 8.858, 13.895], [13.4, 4.588, 12.796], [4.727, 13.789, 2.214], [3.681, 14.568, 12.225], [1.203, 4.492, 0.474], [14.158, 12.225, 12.056], [1.468, 7.141, 3.367], [1.897, 12.714, 14.63], [6.981, 1.325, 12.309]], "Te": [[11.3, 4.93, 9.465], [6.489, 11.888, 13.626], [1.965, 1.568, 6.69], [0.105, 6.388, 7.675], [10.348, 0.889, 10.474], [12.564, 13.407, 0.905], [10.666, 1.091, 4.005], [4.745, 3.29, 9.379], [7.464, 9.457, 5.611], [3.375, 0.945, 8.95], [5.279, 3.593, 6.085], [6.991, 2.364, 3.16], [2.597, 5.272, 6.767], [6.255, 10.924, 9.259], [7.13, 14.576, 5.798], [4.033, 1.489, 4.788], [13.679, 0.069, 6.744], [9.211, 12.983, 6.686], [10.98, 14.372, 13.446], [0.98, 10.438, 6.316], [8.244, 1.348, 0.931], [7.151, 13.47, 9.774], [3.963, 7.601, 6.411], [2.98, 11.422, 8.018], [12.415, 2.677, 0.984], [7.893, 6.075, 3.816], [12.451, 10.054, 8.46], [13.565, 8.958, 10.751], [14.109, 3.877, 4.262]]}}, "run_times": ["melt and quench on a learned NEP in LAMMPS, and an anneal on PET-MAD-S 1.6, 6 runs (99 to 101 atoms): 641 to 1,375 s each on 4 vCPUs (AMD EPYC, Intel Xeon).", "r²SCAN+rVV10 relaxation in VASP, 6 runs (99 to 101 atoms): 597 to 2,177 s each on 16 vCPUs (AMD EPYC, Intel Xeon).", "r²SCAN response to a field in VASP, 4 runs (99 to 101 atoms): 1,538 to 4,645 s each on 16 vCPUs (AMD EPYC, Intel Xeon).", "r²SCAN+rVV10 force constants in VASP, 4 runs (99 to 101 atoms): 454 to 749 s each on 16 vCPUs (AMD EPYC).", "r²SCAN+rVV10 elastic constants in VASP, 6 runs (99 to 101 atoms): 666 to 1,276 s each on 16 vCPUs (AMD EPYC, Intel Xeon).", "HSE06 levels in VASP, 4 runs (99 to 101 atoms): 193 to 246 s each on 16 vCPUs (AMD EPYC).", "r²SCAN optical spectrum in VASP, 4 runs (99 to 101 atoms): 507 to 735 s each on 16 vCPUs (AMD EPYC)."]}